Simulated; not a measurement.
{"material": "amorphous SiO₂/largely crystalline HfO₂ with an oxide layer of 50% Mg and 50% W, at 3.6×10¹⁴ cations/cm²", "family": "thinner and thicker dipole layers between amorphous silica and largely crystalline hafnia", "design": {"dopant": "Mg", "codopant": "W", "share": 50, "cations": 4}, "added_cations_1e14_per_cm2": {"Mg": 1.81, "W": 1.81}, "method": "Learned potentials made this structure. NEP89 quenched the two films, and PET-MAD relaxed them, and then, with every mass set to 25 u, melted the middle of the stack at 5000 K, held it at 3200 K for 4.5 ps, cooled it to 1400 K in 9 ps and then to 100 K, and relaxed it. r²SCAN at 500 eV (PAW, Γ point, dipole correction) then relaxed it for up to 12 steps, towards 0.12 eV/Å. Atoms tagged 0 stayed where the potentials put them, and those tagged 2 moved as one body. The undoped stacks' and crystalline oxides' values were calculated beforehand in the DFT code, with the same PAW files. A threshold shift is the vacuum step of a blank, which is the same stack with a layer of HfO₂, less this stack's. The blank's layer has as many cations as this one. What HSE06 adds to the blank is taken from a blank with eight. No cell was tested for whether bonds still join the silica to the hafnia.", "check_against_measurements": "At this dose the method failed its check. With La, Al and Y, mean shifts from the blank were 0.165 V off, where predicting no shift gives 0.166, though the three came out in the measured order. From the stack with no layer, which wasn't the check's zero, they were 0.05 V off. The measured values were interpolated or scaled from other doses, and the other elements and quantities are unchecked at this one. Measured with Mg alone, in other stacks: −0.2 V (Ritzenthaler et al., ICICDT 2015) and −0.5 V (Sato et al., VLSI Symposium 2008), both at unknown doses. No measured shift was compared for W.", "limits": "There is no silicon channel, gate metal or fixed charge, and the layer was put at the interface by hand. The potentials have no explicit long-range electrostatics. PET-MAD's energies favour large dipoles more than r²SCAN's do, so it probably exaggerates differences between layers. The slab's free faces can set its gap. The melt's height is fixed by an assumed volume for each oxide, which the added thickness mostly repeats.", "note": "This is one small glass. Its step scatters from glass to glass by 0.6 to 1.2 V, depending on the layer, so only the mean of many is a prediction. A state's shares are as the DFT code divides it among the atoms, and another division would give other shares.", "zero_of_the_shifts": "The blank only adds HfO₂ to HfO₂, which should shift nothing, yet its vacuum step lies 0.21 ± 0.05 V from that of the stack with no layer, for an unknown cause. So the zero of these shifts is unsure by about that much, and those from the blank were mostly more negative than the measured ones.", "threshold_shift_of_all_cells_V": {"mean": -0.209, "standard_error": 0.069, "cells": 128, "mean_from_the_stack_with_no_layer": 0.004}, "r2SCAN": {"vacuum_step_hafnia_less_silica_eV": -1.933, "slab_gap_eV": 3.528, "highest_filled_state_shares": {"O": 0.94, "Si": 0.02, "Hf": 0.03, "Mg": 0.01, "W": 0.0}, "lowest_empty_state_shares": {"O": 0.43, "Si": 0.01, "Hf": 0.04, "Mg": 0.0, "W": 0.52}, "threshold_shift_V": 0.401, "largest_force_left_eV_per_angstrom": 0.104, "dopants": {"Mg": {"effective_coordination_number": 2.91, "oxygen_bond_angstrom": 1.925, "share_of_its_oxygens_on_Si": 0.43, "share_of_its_oxygens_on_Hf": 0.57}, "W": {"effective_coordination_number": 3.84, "oxygen_bond_angstrom": 1.773, "share_of_its_oxygens_on_Si": 0.5, "share_of_its_oxygens_on_Hf": 0.12}}, "Si_O_Si_bridges": 43, "oxygens_on_one_Si": 10, "O_O_bonds": 0}, "structure_from_the_learned_potentials": {"cell_angstrom": [10.5, 10.5, 28.0], "elements": "O O O O O O Si O Si Si Si O O O O O Si Si Si O O O O O O Si Si Si O O O Si O O O O Si O O O O Si O O O O Si Si O O Si Si O O Si O O O O O Si Si Si Si O O O Si O O O Si O O Hf O O Hf Hf Hf O O O Hf O O O O Hf O O O Hf O O Hf O O O O Hf O Hf O O Hf O O O O O O Hf Hf Hf O Hf Hf O O O Hf Hf O Hf O O O Hf O Hf O O O O O O O O Hf Hf O O Hf O O O Mg O O W W O O O Mg", "tags": "010001100100101110101101100111011110100001101111011100001100000110101010222211121121122122122121222111221222211122111111122211121211212121222211111111111111", "positions_angstrom": [[2.609, 7.785, 8.198], [8.127, 4.856, 11.606], [5.663, 5.964, 8.414], [4.306, 8.141, 6.249], [8.296, 1.01, 6.086], [9.762, 6.335, 10.141], [2.118, 5.922, 14.362], [8.242, 5.737, 7.409], [5.286, 4.387, 8.348], [9.502, 3.921, 11.712], [10.488, 8.053, 6.363], [6.395, 3.799, 7.339], [4.201, 3.256, 11.629], [2.153, 3.563, 5.629], [5.645, 3.768, 9.745], [0.953, 9.675, 9.619], [5.347, 2.57, 10.752], [8.825, 5.439, 5.923], [1.276, 8.156, 9.078], [3.838, 4.085, 7.686], [4.73, 1.255, 10.002], [6.611, 9.005, 14.13], [0.274, 1.742, 5.919], [9.51, 2.706, 12.688], [7.88, 0.275, 12.774], [6.728, 1.001, 6.416], [0.624, 3.317, 6.163], [3.85, 1.041, 14.266], [7.43, 6.932, 9.787], [9.298, 0.63, 10.646], [6.477, 1.127, 8.044], [5.701, 0.26, 9.174], [3.435, 6.171, 15.286], [6.84, 10.221, 10.241], [6.846, 2.095, 11.265], [6.797, 8.0, 7.433], [0.624, 3.389, 9.305], [1.538, 8.068, 5.845], [9.853, 0.628, 8.114], [2.889, 5.972, 6.174], [6.051, 10.086, 5.992], [0.713, 5.814, 10.686], [1.052, 1.837, 9.639], [4.785, 4.361, 5.269], [2.972, 2.124, 13.477], [1.511, 4.646, 9.87], [3.678, 3.594, 13.125], [0.05, 0.537, 9.558], [9.567, 6.902, 5.625], [9.718, 3.52, 10.112], [6.786, 0.18, 14.033], [8.36, 6.303, 10.919], [9.976, 4.324, 5.594], [4.895, 9.647, 8.314], [7.15, 6.618, 8.226], [6.222, 2.207, 5.432], [4.027, 1.604, 15.771], [1.491, 7.226, 10.43], [7.487, 4.775, 5.16], [0.604, 3.731, 7.718], [3.409, 4.463, 6.152], [5.507, 8.925, 6.995], [6.265, 3.812, 5.718], [7.742, 0.725, 11.174], [3.048, 10.102, 14.296], [0.049, 7.833, 8.015], [0.197, 5.068, 12.05], [2.859, 7.511, 6.614], [1.918, 7.347, 13.47], [9.984, 9.557, 6.014], [7.369, 0.752, 15.371], [9.77, 0.587, 6.507], [8.98, 3.595, 20.826], [1.987, 8.846, 20.833], [7.23, 10.26, 21.311], [3.73, 1.2, 22.84], [0.245, 4.408, 19.05], [3.475, 0.673, 17.513], [2.159, 3.412, 18.75], [5.482, 2.347, 22.414], [0.178, 0.802, 15.149], [1.623, 1.756, 17.804], [3.736, 8.891, 22.791], [0.172, 0.467, 16.977], [5.476, 4.992, 17.051], [1.983, 6.124, 21.023], [7.233, 6.45, 22.835], [0.181, 7.317, 18.979], [7.232, 5.009, 21.31], [1.983, 3.596, 20.829], [4.955, 3.879, 13.999], [5.485, 3.593, 20.827], [3.731, 10.259, 21.314], [8.947, 4.595, 17.088], [8.982, 8.844, 20.829], [7.433, 5.929, 17.178], [0.234, 6.45, 22.837], [5.481, 0.872, 21.025], [7.232, 1.201, 22.836], [5.317, 0.725, 13.602], [0.266, 5.873, 17.201], [2.09, 4.565, 17.174], [8.981, 2.347, 22.411], [3.733, 3.642, 22.785], [7.272, 4.841, 19.082], [1.984, 7.595, 22.415], [1.982, 0.874, 21.025], [0.232, 1.202, 22.838], [3.734, 6.448, 22.836], [3.967, 2.284, 18.641], [9.111, 7.102, 17.092], [3.779, 4.779, 19.157], [0.232, 10.261, 21.314], [3.732, 5.009, 21.309], [9.019, 8.531, 18.648], [1.992, 9.816, 17.114], [5.64, 3.476, 18.697], [3.579, 5.966, 17.25], [7.217, 2.205, 19.194], [0.747, 5.745, 15.212], [8.917, 9.842, 17.151], [5.483, 7.596, 22.411], [1.982, 2.347, 22.413], [0.231, 8.892, 22.789], [5.491, 8.871, 18.754], [4.004, 7.57, 18.414], [5.432, 10.302, 17.347], [8.982, 0.871, 21.023], [1.864, 8.528, 18.703], [5.48, 8.844, 20.826], [7.366, 0.836, 17.474], [6.974, 7.538, 18.323], [5.483, 6.121, 21.021], [9.263, 1.827, 17.649], [7.23, 8.893, 22.786], [3.636, 9.988, 19.222], [7.232, 3.644, 22.787], [7.296, 9.973, 19.185], [0.229, 3.643, 22.784], [0.232, 5.011, 21.311], [8.983, 7.596, 22.414], [8.983, 6.123, 21.023], [0.224, 9.877, 19.111], [8.861, 3.411, 18.738], [9.325, 8.333, 14.55], [2.546, 4.758, 13.281], [6.342, 2.573, 17.016], [5.285, 3.348, 15.691], [0.676, 9.99, 12.607], [3.168, 9.206, 11.656], [7.865, 7.688, 13.995], [2.147, 9.114, 13.008], [8.159, 7.32, 12.223], [7.321, 6.386, 15.097], [1.868, 7.118, 17.25], [10.021, 1.018, 13.386]]}, "structure_after_r2SCAN": {"cell_angstrom": [10.5, 10.5, 28.0], "elements": "O O O O O O Si O Si Si Si O O O O O Si Si Si O O O O O O Si Si Si O O O Si O O O O Si O O O O Si O O O O Si Si O O Si Si O O Si O O O O O Si Si Si Si O O O Si O O O Si O O Hf O O Hf Hf Hf O O O Hf O O O O Hf O O O Hf O O Hf O O O O Hf O Hf O O Hf O O O O O O Hf Hf Hf O Hf Hf O O O Hf Hf O Hf O O O Hf O Hf O O O O O O O O Hf Hf O O Hf O O O Mg O O W W O O O Mg", "tags": "010001100100101110101101100111011110100001101111011100001100000110101010222211121121122122122121222111221222211122111111122211121211212121222211111111111111", "positions_angstrom": [[2.609, 7.785, 8.198], [8.252, 4.756, 11.629], [5.663, 5.964, 8.414], [4.306, 8.141, 6.249], [8.296, 1.01, 6.086], [9.823, 6.183, 10.071], [2.505, 5.883, 14.433], [8.242, 5.737, 7.409], [5.286, 4.387, 8.348], [9.65, 3.854, 11.758], [10.488, 8.053, 6.363], [6.395, 3.799, 7.339], [4.438, 3.188, 11.754], [2.153, 3.563, 5.629], [5.658, 3.738, 9.733], [1.019, 9.663, 9.592], [5.492, 2.529, 10.76], [8.825, 5.439, 5.923], [1.282, 8.138, 9.073], [3.838, 4.085, 7.686], [4.821, 1.211, 10.063], [6.909, 8.881, 14.181], [0.274, 1.742, 5.919], [9.705, 2.656, 12.761], [8.066, 0.176, 12.72], [6.728, 1.001, 6.416], [0.624, 3.317, 6.163], [4.167, 0.916, 14.332], [7.48, 6.84, 9.801], [9.424, 0.596, 10.63], [6.477, 1.127, 8.044], [5.754, 0.226, 9.182], [3.856, 6.148, 15.303], [6.94, 10.179, 10.198], [7.008, 2.05, 11.218], [6.797, 8.0, 7.433], [0.717, 3.352, 9.29], [1.538, 8.068, 5.845], [9.853, 0.628, 8.114], [2.889, 5.972, 6.174], [6.051, 10.086, 5.992], [0.787, 5.761, 10.658], [1.169, 1.797, 9.554], [4.785, 4.361, 5.269], [3.262, 2.027, 13.62], [1.612, 4.607, 9.85], [3.955, 3.499, 13.257], [0.131, 0.525, 9.513], [9.567, 6.902, 5.625], [9.852, 3.428, 10.167], [7.097, 0.054, 14.049], [8.446, 6.192, 10.896], [9.976, 4.324, 5.594], [4.895, 9.647, 8.314], [7.15, 6.618, 8.226], [6.222, 2.207, 5.432], [4.453, 1.406, 15.845], [1.491, 7.215, 10.434], [7.487, 4.775, 5.16], [0.604, 3.731, 7.718], [3.409, 4.463, 6.152], [5.507, 8.925, 6.995], [6.265, 3.812, 5.718], [7.871, 0.658, 11.139], [3.366, 9.98, 14.294], [0.049, 7.833, 8.015], [0.327, 5.038, 12.052], [2.859, 7.511, 6.614], [2.231, 7.276, 13.52], [9.984, 9.557, 6.014], [7.784, 0.591, 15.363], [9.77, 0.587, 6.507], [9.535, 3.382, 20.89], [2.542, 8.633, 20.897], [7.786, 10.046, 21.375], [4.286, 0.987, 22.904], [0.791, 4.23, 19.122], [4.004, 0.495, 17.604], [2.706, 3.253, 18.797], [6.037, 2.134, 22.478], [0.619, 0.722, 15.207], [2.159, 1.584, 17.883], [4.291, 8.678, 22.855], [0.702, 0.325, 17.017], [6.005, 4.81, 17.075], [2.539, 5.911, 21.087], [7.788, 6.237, 22.9], [0.687, 7.155, 19.049], [7.787, 4.796, 21.374], [2.538, 3.383, 20.893], [5.232, 3.781, 14.129], [6.04, 3.38, 20.891], [4.287, 10.046, 21.379], [9.463, 4.435, 17.169], [9.537, 8.631, 20.894], [7.958, 5.771, 17.233], [0.789, 6.237, 22.902], [6.036, 0.659, 21.09], [7.788, 0.988, 22.9], [5.631, 0.629, 13.659], [0.772, 5.718, 17.32], [2.64, 4.383, 17.206], [9.536, 2.134, 22.475], [4.289, 3.429, 22.849], [7.802, 4.656, 19.144], [2.54, 7.382, 22.48], [2.538, 0.661, 21.089], [0.787, 0.989, 22.902], [4.289, 6.235, 22.9], [4.502, 2.101, 18.721], [9.628, 6.945, 17.144], [4.328, 4.602, 19.21], [0.788, 10.048, 21.378], [4.288, 4.796, 21.374], [9.538, 8.372, 18.698], [2.52, 9.646, 17.171], [6.164, 3.31, 18.747], [4.111, 5.8, 17.235], [7.746, 2.023, 19.232], [1.185, 5.677, 15.34], [9.458, 9.681, 17.188], [6.038, 7.383, 22.476], [2.538, 2.134, 22.478], [0.787, 8.679, 22.853], [6.038, 8.682, 18.816], [4.6, 7.388, 18.392], [5.97, 10.133, 17.428], [9.538, 0.658, 21.087], [2.394, 8.369, 18.77], [6.036, 8.631, 20.891], [7.889, 0.66, 17.508], [7.524, 7.357, 18.41], [6.038, 5.908, 21.085], [9.785, 1.665, 17.689], [7.785, 8.68, 22.85], [4.172, 9.778, 19.29], [7.788, 3.43, 22.852], [7.854, 9.795, 19.24], [0.785, 3.43, 22.849], [0.787, 4.798, 21.375], [9.538, 7.383, 22.478], [9.538, 5.91, 21.088], [0.763, 9.704, 19.179], [9.39, 3.232, 18.798], [9.646, 8.254, 14.478], [2.832, 4.671, 13.381], [6.848, 2.388, 17.068], [5.812, 3.125, 15.709], [0.94, 9.93, 12.678], [3.384, 9.132, 11.619], [8.175, 7.575, 14.004], [2.419, 9.038, 13.011], [8.358, 7.209, 12.216], [7.738, 6.288, 15.172], [2.404, 6.918, 17.392], [10.337, 0.995, 13.484]]}, "run_times": ["melt and quench of 2 cells with the learned potential PET-MAD, 64 runs (156 atoms): 2,168 to 6,032 s each on 4 vCPUs (AMD EPYC, Intel Xeon).", "r²SCAN relaxation, 128 runs (156 atoms): 76 to 901 s each on 16 vCPUs (AMD EPYC, Intel Xeon).", "HSE06 single point, 4 runs (156 atoms): 387 to 695 s each on 16 vCPUs (AMD EPYC)."]}